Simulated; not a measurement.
{"material": "amorphous Hf₈₂Al₁₈ oxynitride with 14% N", "nominal_atomic_percent": {"Al": 6.46, "Hf": 29.44, "N": 8.97, "O": 55.12}, "how_its_cells_were_made": "The learned potential PET-MAD-S 1.6 cooled 6 melts of about 101 atoms (starting temperature 4000 to 4500 K) at 87 to 98 K/ps, with its pressure corrected to DFT's, to 45% of their starting temperature, and then to 300 K in a few ps. VASP, in r²SCAN+rVV10 without spin, then relaxed each glass's atoms and volume at 0 K. Springs kept the hot anions from pairing. So fast a quench leaves more disorder than a real glass has, and the composition may really crystallise or unmix.", "cell": "Number 5 of 6. One cell's values scatter about the glass's.", "atoms_in_the_cell": {"Al": 7, "Hf": 29, "N": 9, "O": 55}, "structure": {"method": "A learned potential's quench, last relaxed in r²SCAN+rVV10 by our DFT code.", "cubic_cell_side_angstrom": 10.618, "positions_angstrom": {"Al": [[4.2, 9.89, 1.25], [4.03, 4.66, 9.06], [9.42, 10.59, 0.29], [0.51, 1.48, 4.97], [0.61, 10.06, 6.73], [5.24, 8.81, 5.22], [2.81, 7.38, 3.37]], "Hf": [[9.27, 5.16, 2.09], [9.42, 3.82, 5.05], [1.24, 4.46, 10.27], [6.75, 5.11, 10.57], [9.03, 5.29, 7.84], [7.45, 6.76, 5.04], [2.38, 10.09, 3.7], [8.59, 8.92, 8.13], [0.64, 1.77, 1.6], [5.11, 7.88, 8.21], [7.83, 0.49, 5.09], [10.05, 8.93, 2.97], [3.64, 6.85, 0.45], [6.42, 0.01, 9.85], [2.08, 4.08, 3.91], [1.36, 3.38, 7.27], [4.04, 0.58, 7.03], [9.25, 1.47, 7.84], [4.78, 1.68, 4.17], [2.07, 1.0, 9.45], [9.99, 7.35, 0.12], [6.04, 2.86, 7.73], [1.86, 8.06, 8.49], [7.59, 2.41, 1.92], [4.04, 5.67, 6.07], [0.47, 6.85, 5.28], [4.35, 2.5, 0.86], [5.04, 5.09, 2.76], [7.01, 7.84, 1.81]], "N": [[5.53, 1.0, 8.37], [2.03, 10.08, 8.08], [5.54, 6.5, 1.33], [8.42, 0.39, 9.42], [9.17, 10.28, 6.75], [3.91, 3.26, 3.01], [9.06, 8.99, 1.12], [6.72, 8.81, 8.91], [8.15, 6.5, 0.43]], "O": [[1.41, 1.99, 3.42], [0.82, 10.37, 2.36], [0.0, 5.09, 3.91], [10.34, 8.49, 9.08], [3.77, 0.47, 10.6], [3.67, 8.36, 9.64], [5.75, 7.28, 6.26], [0.78, 3.21, 5.3], [2.33, 4.66, 8.5], [0.48, 0.44, 10.54], [0.78, 10.36, 4.97], [3.15, 5.92, 2.45], [2.42, 6.17, 4.74], [4.45, 9.26, 6.89], [6.15, 1.41, 0.84], [3.19, 0.71, 5.12], [5.03, 6.13, 9.45], [1.28, 8.19, 3.73], [1.59, 6.82, 10.29], [0.53, 1.33, 6.88], [3.96, 0.41, 2.62], [0.36, 3.9, 1.46], [9.41, 1.79, 4.75], [7.74, 6.16, 3.07], [10.47, 6.88, 1.97], [0.22, 5.45, 6.67], [8.51, 3.67, 3.27], [2.29, 2.41, 0.54], [2.88, 2.09, 7.92], [6.41, 8.16, 3.9], [5.06, 3.34, 9.72], [10.18, 5.44, 9.53], [8.45, 7.14, 7.15], [0.81, 8.24, 6.67], [3.28, 4.79, 0.18], [7.65, 1.99, 6.78], [9.36, 7.58, 4.58], [7.39, 4.4, 8.68], [5.87, 10.49, 5.2], [5.03, 2.27, 6.07], [4.85, 4.55, 7.46], [5.97, 3.83, 1.5], [3.72, 8.58, 4.34], [8.03, 4.98, 5.86], [8.59, 10.0, 3.72], [9.24, 1.34, 1.48], [2.95, 3.98, 5.71], [0.66, 2.76, 9.19], [5.85, 9.35, 0.98], [6.74, 1.77, 3.69], [5.48, 5.45, 4.62], [3.2, 8.49, 1.79], [3.21, 6.94, 7.41], [9.71, 3.43, 7.25], [8.29, 3.91, 0.73]]}}, "density": {"method": "The volume that VASP's r²SCAN+rVV10 gave after the learned potential's quench.", "known_error": "It was 4% from the measured density (root mean square) in 45 oxide glasses and dense films.", "g_per_cm3": 8.84}, "thermal_conductivity": {"method": "Calculated by the harmonic theory of Allen and Feldman, in r²SCAN+rVV10 without spin, by our plane-wave PAW DFT code. That relaxed the cell's atoms again at its volume, to 0.003 eV/Å, and found its force constants by perturbation theory, at 500 eV and Γ. They were interpolated to 4×4×4 wavevectors, with the long-ranged forces of the Born charges. A mode's diffusivity sums its couplings to the others by the heat flux, and we gave that sum's delta function a Gaussian's standard deviation of 1.2 meV, which is four spacings of the lower half of the modes. The modes have Bose–Einstein statistics, and the structure is frozen at every temperature. Anharmonicity, the long free paths of sound waves, any electrons' heat and a film's interfaces are left out.", "known_error": "It usually reads low, and it failed its check on films. For about 55 bulk oxide glasses at room temperature, it gave a median 0.8 of the measured value, and 0.65 to 1.1 for eight in ten. About a quarter of those were measured as diffusivities, which we multiplied by our own heat capacities. For 19 oxide and nitride films the median was 0.8 too, but that range was 0.5 to 1.6, and it predicted the changes between one laboratory's films no better than assuming none. In–Zn and In–Ga–Zn oxides read 0.45 to 0.75, and no oxide of Hf or Zr could be checked. Other temperatures are nearly unchecked, and the cold values can be much lower still, as Si₃N₄'s was at 100 K.", "at_300_k_w_per_m_k": 0.837, "along_x_y_and_z_at_300_k_w_per_m_k": [0.826, 0.856, 0.83], "by_temperature_w_per_m_k": {"100 K": 0.382, "150 K": 0.542, "200 K": 0.67, "250 K": 0.766, "300 K": 0.837, "400 K": 0.928, "500 K": 0.979, "600 K": 1.01}}, "dielectric_response": {"method": "Perturbation theory in r²SCAN+rVV10 by our DFT code, on a shifted 2×2×2 mesh, with the ions' part from the harmonic modes at Γ. One soft mode can dominate that part in a cell.", "known_error": "These weren't themselves checked against measurements. In 356 oxide cells both constants were a median 2% above those of a method in VASP, whose static constant erred by about 25% against measured oxides. That one was 1.6 to 1.8 times too high for five of nine films with much La or Zr, and only 0.4 to 0.6 of the four highest measured constants, those of Nb₂O₅, SrTa₂O₆, LaLuO₃ and a bismuth borate.", "electronic_dielectric_constant": 4.6, "static_dielectric_constant": 18.8, "mean_born_charges_e": {"Al": 2.99, "Hf": 4.9, "N": -2.97, "O": -2.48}}, "run_times": ["r²SCAN+rVV10 relaxation, perturbation theory with a field and Allen–Feldman sums in our DFT code (100 atoms): 867 s on 16 vCPUs (AMD EPYC)."]}